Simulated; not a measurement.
{"formula": "Ga3AlAs4", "space_group": "P-43m", "property": "a dopant's or impurity's charge states, levels and formation energy", "of": {"defect": "P on Ga's site"}, "series": ["Guests on Ga's site in Ga3AlAs4 (P-43m)", "P on Ga's site in different crystals"], "results": {"r²SCAN": {"method": {"name": "r²SCAN supercell at one k-point, searched from several starting structures in PBEsol, corrected for its size, and set against HSE06's band edges, with the energies of the states that are stable or nearly so from a larger supercell of 96 atoms at four k-points", "program": "VASP 6.6.1 for the supercells and the alignment of the band edges, and our DFT code for the host's permittivities, gap in HSE06 and competing phases, with our own scripts for the search, the relaxations and the size correction", "known_error": "As it's run here, against 16 measured levels of s and p elements on a site (12 in Si or Ge), this method was 0.09 eV off on average, or 7% of the gap (34% at worst), where guessing mid-gap is 31% off. That passed our mark. It gave no value for 2 more. The tests of the method as it's run here weren't blind: the calculation, and our rules for which values count, were refined after results on those cases had been seen, though nothing was fitted to them. Formation energies were checked only for 8 interstitial 3d metals in Si, and were 0.43 eV (16%) from measured ones on average, and mostly too low.", "formation_energies": "They are VASP's, all lowered by 0.01 eV, which is our DFT code's difference from it on single points at a charge of +1, each with its own elements. That is because VASP's PAW files here are lighter."}, "values": {"host_band_gap_in_HSE06_eV": 1.67, "stable_charges": [2, 1, 0, -1], "transition_levels": [{"charges": "+2/+1", "above_valence_band_eV": 0.62, "below_conduction_band_eV": 1.05}, {"charges": "+1/0", "above_valence_band_eV": 0.99, "below_conduction_band_eV": 0.68}, {"charges": "0/-1", "above_valence_band_eV": 1.57, "below_conduction_band_eV": 0.1}], "formation_energy_with_fermi_level_at_valence_band_top_eV": {"+2": 0.61, "+1": 1.24, "0": 2.23, "-1": 3.8, "-2": 5.79}, "formation_energy_with_fermi_level_in_mid_gap_eV": 2.07, "growth_for_these_energies": {"favours_the_defect": "most", "chemical_potentials_from_elements_at_0_K_eV": {"P": -0.24, "Ga": -0.9}, "in_equilibrium_with": ["elemental As", "solid GaAs from the Materials Project", "solid AlAs from the Materials Project", "solid AlP from the Materials Project"]}, "unpaired_electrons": {"+2": 0, "+1": 1, "0": 0, "-1": 1}}, "bader_charges": {"method": "Bader's partition of r²SCAN's density in our DFT code, on VASP's structures and spins, in units of e. They are usually much smaller than formal charges.", "by_the_cell's_charge": {"+2": {"guest": -0.11, "atom_that_it_replaces": 0.77, "nearest_neighbours": [{"element": "As", "count": 4, "mean_charge": -0.69, "in_the_perfect_crystal": -1.1}]}, "+1": {"guest": -0.02, "atom_that_it_replaces": 0.77, "nearest_neighbours": [{"element": "As", "count": 4, "mean_charge": -0.81, "in_the_perfect_crystal": -1.1}]}, "0": {"guest": 0.05, "atom_that_it_replaces": 0.77, "nearest_neighbours": [{"element": "As", "count": 4, "mean_charge": -0.93, "in_the_perfect_crystal": -1.1}]}, "−1": {"guest": -0.24, "atom_that_it_replaces": 0.77, "nearest_neighbours": [{"element": "As", "count": 3, "mean_charge": -0.9, "in_the_perfect_crystal": -1.1}]}}}, "second_code": {"method": "Our DFT code repeated the stable states in r²SCAN as single points on VASP's structures and spins, with its own PAW files and its own energies of the elements. It then searched each for a lower electronic state, with the spin free and the atoms held. The structures, the band edges, any change in a larger supercell and any hydrogen-like estimate are taken from the first calculation, so those aren't checked.", "levels_above_valence_band": {"(+2/+1)": {"VASP_eV": 0.62, "dft_eV": 0.64, "difference_as_percent_of_the_gap": 0.8}, "(+1/0)": {"VASP_eV": 0.99, "dft_eV": 1.0, "difference_as_percent_of_the_gap": 0.7}, "(0/−1)": {"VASP_eV": 1.57, "dft_eV": 1.57, "difference_as_percent_of_the_gap": -0.3}}, "formation_energy_from_the_elements_in_mid_gap": {"VASP_eV": 2.74, "dft_eV": 2.73, "difference_as_percent": -0.2}, "search_by_charge": {"+2": "It found no state more than 0.05 eV lower.", "+1": "It found no state more than 0.05 eV lower.", "0": "It found no state more than 0.05 eV lower.", "−1": "It found no state more than 0.05 eV lower."}}, "g0w0": {"method": "Our DFT code ran G₀W₀ from r²SCAN, without spin–orbit coupling, on the host's own cell, with a k-mesh of 3×3×3, and on the defect's closed shells, with the supercell's 48 sites and one k-point. A closed shell's quasiparticle gives the level with the atoms held, and our own code corrects that for the cell's size, taking its charge as a point. VASP's energy of the relaxation that follows is added where an electron leaves, and subtracted where one arrives. A level that takes several electrons at once is the mean of its steps. These levels weren't converged in the cell's size or checked against measurements, and a d or f level can depend strongly on the functional from which G₀W₀ starts.", "host's_gap_eV": 1.77, "levels": {"(+2/+1)": {"r²SCAN's_level_as_percent_of_HSE06's_gap": 37, "G₀W₀'s_level_above_its_valence_band_eV": 0.77, "as_percent_of_its_gap": 44, "steps": [{"from_charge": 2, "to_charge": 1, "G₀W₀'s_level_with_the_atoms_held_eV": 1.02, "r²SCAN's_relaxation_energy_eV": 0.19, "change_in_a_larger_supercell_eV": -0.07}]}, "(+1/0)": {"r²SCAN's_level_as_percent_of_HSE06's_gap": 59, "G₀W₀'s_level_above_its_valence_band_eV": 1.08, "as_percent_of_its_gap": 61, "steps": [{"from_charge": 0, "to_charge": 1, "G₀W₀'s_level_with_the_atoms_held_eV": 0.99, "r²SCAN's_relaxation_energy_eV": 0.13, "change_in_a_larger_supercell_eV": -0.04}]}, "(0/−1)": {"r²SCAN's_level_as_percent_of_HSE06's_gap": 94, "G₀W₀'s_level_above_its_valence_band_eV": 1.76, "as_percent_of_its_gap": 100, "steps": [{"from_charge": 0, "to_charge": -1, "G₀W₀'s_level_with_the_atoms_held_eV": 2.14, "r²SCAN's_relaxation_energy_eV": 0.36, "change_in_a_larger_supercell_eV": -0.02}]}}}}, "HSE06": {"method": {"name": "HSE06 supercell at one k-point, with the atoms relaxed from where r²SCAN left them after a search in PBEsol, and corrected for its size, with r²SCAN's changes of energy in a larger supercell of 96 atoms at four k-points", "program": "Our DFT code, after the semilocal runs in VASP 6.6.1, with our own scripts for the search, the relaxations and the size correction", "known_error": "As it's run here, against 18 measured levels of s and p elements on a site (13 in Si or Ge), this method was 0.08 eV off on average, or 9% of the gap (36% at worst), and mostly too high, where guessing mid-gap is 32% off. That passed our mark. The tests of the method as it's run here weren't blind: the calculation, and our rules for which values count, were refined after results on those cases had been seen, though nothing was fitted to them."}, "values": {"host_band_gap_eV": 1.67, "stable_charges": [2, 1, 0, -1], "transition_levels": [{"charges": "+2/+1", "above_valence_band_eV": 0.75, "below_conduction_band_eV": 0.92}, {"charges": "+1/0", "above_valence_band_eV": 1.07, "below_conduction_band_eV": 0.6}, {"charges": "0/-1", "above_valence_band_eV": 1.57, "below_conduction_band_eV": 0.11}], "capture_of_a_carrier": {"check_of_the_relaxation_energy": {"method": "r²SCAN in VASP, on its own structures, corrected for each cell's size", "in_the_first_supercell_at_one_k_point_eV": 0.19, "in_96_atoms_with_four_k_points_eV": 0.18}, "charge_before": 2, "captures": "electron", "zero_phonon_line_eV": 0.92, "relaxation_energy_eV": 0.17, "mean_phonon_energy_meV": 28, "huang_rhys_factor": 6.3, "classical_barrier_to_nonradiative_capture_eV": 0.81, "emission_peak_if_radiative_eV": 0.75, "emission_width_at_300_K_eV": 0.23}}}, "DD-RSH-CAM": {"method": {"name": "DD-RSH-CAM supercell at one k-point, with the atoms relaxed from where r²SCAN left them after a search in PBEsol, and corrected for its size, with r²SCAN's changes of energy in a larger supercell of 96 atoms at four k-points", "program": "Our DFT code, after the semilocal runs in VASP 6.6.1, with our own scripts for the search, the relaxations and the size correction", "known_error": "As it's run here, against 16 measured levels of s and p elements on a site (13 in Si or Ge), this method was 0.10 eV off on average, or 10% of the gap (42% at worst), and mostly too high, where guessing mid-gap is 31% off. That passed our mark. It gave no value for 2 more. The tests of the method as it's run here weren't blind: the calculation, and our rules for which values count, were refined after results on those cases had been seen, though nothing was fitted to them."}, "values": {"host_band_gap_eV": 1.89, "stable_charges": [2, 1, 0, -1], "transition_levels": [{"charges": "+2/+1", "above_valence_band_eV": 0.77, "below_conduction_band_eV": 1.12}, {"charges": "+1/0", "above_valence_band_eV": 1.1, "below_conduction_band_eV": 0.79}, {"charges": "0/-1", "above_valence_band_eV": 1.64, "below_conduction_band_eV": 0.26}], "capture_of_a_carrier": {"check_of_the_relaxation_energy": {"method": "r²SCAN in VASP, on its own structures, corrected for each cell's size", "in_the_first_supercell_at_one_k_point_eV": 0.13, "in_96_atoms_with_four_k_points_eV": 0.14}, "charge_before": 0, "captures": "hole", "zero_phonon_line_eV": 1.1, "relaxation_energy_eV": 0.15, "mean_phonon_energy_meV": 29, "huang_rhys_factor": 5.3, "classical_barrier_to_nonradiative_capture_eV": 1.49, "emission_peak_if_radiative_eV": 0.95, "emission_width_at_300_K_eV": 0.22}}}}, "formation_energy_from_the_elements_in_mid_gap": {"about": "The guest comes from its element at 0 K, and any atom that it replaces returns to its own, so no compound limits their chemical potentials. The Fermi level is in the middle of HSE06's gap, and each method has its own lowest charge there. The elements have r²SCAN's structures and magnetic orders in each method, but for weak moments and moves worth under 0.05 eV, and any change that r²SCAN found in a larger supercell is added in each. Unless it's noted otherwise, the r²SCAN and rev-vdW-DF2 values are VASP's, shifted by our DFT code's difference from it on single points in r²SCAN. The HSE06 value comes from the same code and supercells as its levels, with no dispersion forces. The rev-vdW-DF2 value comes from single points in VASP on r²SCAN's structures and spins, at each charge within 0.5 eV of the lowest in r²SCAN. HSE06's and rev-vdW-DF2's formation energies haven't been checked against measurements.", "r²SCAN": {"program": "VASP, shifted towards our DFT code", "charge": 1, "energy_eV": 2.73}, "HSE06": {"program": "our DFT code", "charge": 1, "energy_eV": 2.76, "by_charge_with_fermi_level_at_valence_band_top_eV": {"+2": 1.18, "+1": 1.93, "0": 3.0, "−1": 4.57}}, "rev-vdW-DF2": {"program": "VASP, shifted towards our DFT code", "charge": 1, "energy_eV": 2.36}, "agreement": {"on_the_sign": "they agree", "spread_eV": 0.4, "spread_as_percent_of_the_mean_size": 15}}, "explaining_quantities": {"about": "These are for the first supercell, and the charges that came out stable, except those whose energy is only an estimate. Each functional relaxes from the last one's structure, and stops once it's predicted to gain under 8 meV more (16 in r²SCAN, after its first step), so distances may be a few hundredths of an Å off its own minimum, or still the last one's. One k-point can split bonds that should be equal, by as much as 6% for a soft centre in a narrow gap, and so a splitting of that size doesn't show a real distortion. A guest's move off its site may be false too. Orbitals are Kohn–Sham ones at the supercell's one k-point, which misses the band edges, and count from that functional's own valence-band top with no correction for the cell's charge, so they aren't transition levels. The nearest atoms needn't all be bonded.", "host_band_edges_on_r²SCAN's_structure_with_the_mean_potentials_aligned": {"r²SCAN": {"valence_band_top_eV": 0.0, "conduction_band_bottom_eV": 1.28}, "HSE06": {"valence_band_top_eV": -0.18, "conduction_band_bottom_eV": 1.49}}, "host_static_permittivity_in_r²SCAN_principal_values": [12.6, 12.6, 12.6], "r²SCAN": {"moments_and_shares": "within VASP's atomic spheres", "nearest_atoms_of_the_replaced_atom_Å": {"As": [2.46, 2.46, 2.46, 2.46]}, "by_charge": {"+2": {"no_atom_moved_in_this_functional": true, "nearest_atoms_Å": {"As": [2.38, 2.38, 2.38, 2.38]}, "guest_off_its_site_Å": 0.01, "largest_move_of_a_host_atom_Å": 0.09, "the_cell's_moment_μB": 0, "highest_filled_orbital": {"eV": -0.74, "percent_on_the_guest": 0}, "lowest_empty_orbital": {"eV": 0.97, "percent_on_the_guest": 20}}, "+1": {"no_atom_moved_in_this_functional": true, "nearest_atoms_Å": {"As": [2.43, 2.45, 2.46, 2.46]}, "guest_off_its_site_Å": 0.0, "largest_move_of_a_host_atom_Å": 0.05, "the_cell's_moment_μB": 1, "moment_on_the_guest_μB": 0.1, "highest_filled_orbital": {"eV": 0.75, "percent_on_the_guest": 19}, "lowest_empty_orbital": {"eV": 1.09, "percent_on_the_guest": 19}}, "0": {"nearest_atoms_Å": {"As": [2.5, 2.52, 2.55, 2.55]}, "guest_off_its_site_Å": 0.01, "largest_move_of_a_host_atom_Å": 0.09, "the_cell's_moment_μB": 0, "highest_filled_orbital": {"eV": 0.87, "percent_on_the_guest": 18}, "lowest_empty_orbital": {"eV": 1.68, "percent_on_the_guest": 15}}, "-1": {"nearest_atoms_Å": {"As": [2.37, 2.38, 2.53], "Al": [2.93]}, "guest_off_its_site_Å": 1.18, "largest_move_of_a_host_atom_Å": 0.19, "the_cell's_moment_μB": 1, "moment_on_the_guest_μB": 0.17, "highest_filled_orbital": {"eV": 1.08, "percent_on_the_guest": 24}, "lowest_empty_orbital": {"eV": 1.6, "percent_on_the_guest": 20}}}}, "HSE06": {"moments_and_shares": "Hirshfeld's and Voronoi's, in our DFT code", "nearest_atoms_of_the_replaced_atom_Å": {"As": [2.46, 2.46, 2.46, 2.46]}, "by_charge": {"+2": {"nearest_atoms_Å": {"As": [2.37, 2.37, 2.37, 2.38]}, "guest_off_its_site_Å": 0.01, "largest_move_of_a_host_atom_Å": 0.1, "the_cell's_moment_μB": 0, "highest_filled_orbital": {"eV": -0.79, "percent_on_the_guest": 0}, "lowest_empty_orbital": {"eV": 1.42, "percent_on_the_guest": 12}}, "+1": {"no_atom_moved_in_this_functional": true, "nearest_atoms_Å": {"As": [2.43, 2.45, 2.46, 2.46]}, "guest_off_its_site_Å": 0.0, "largest_move_of_a_host_atom_Å": 0.05, "the_cell's_moment_μB": 1, "moment_on_the_guest_μB": 0.1, "highest_filled_orbital": {"eV": 0.86, "percent_on_the_guest": 12}, "lowest_empty_orbital": {"eV": 1.47, "percent_on_the_guest": 12}}, "0": {"nearest_atoms_Å": {"As": [2.48, 2.51, 2.53, 2.54]}, "guest_off_its_site_Å": 0.0, "largest_move_of_a_host_atom_Å": 0.08, "the_cell's_moment_μB": 0, "highest_filled_orbital": {"eV": 0.97, "percent_on_the_guest": 12}, "lowest_empty_orbital": {"eV": 2.02, "percent_on_the_guest": 12}}, "-1": {"nearest_atoms_Å": {"As": [2.37, 2.37, 2.52], "Al": [2.94]}, "guest_off_its_site_Å": 1.17, "largest_move_of_a_host_atom_Å": 0.24, "the_cell's_moment_μB": 1, "moment_on_the_guest_μB": 0.24, "highest_filled_orbital": {"eV": 1.17, "percent_on_the_guest": 20}, "lowest_empty_orbital": {"eV": 1.94, "percent_on_the_guest": 16}}}}, "DD-RSH-CAM": {"moments_and_shares": "Hirshfeld's and Voronoi's, in our DFT code", "nearest_atoms_of_the_replaced_atom_Å": {"As": [2.46, 2.46, 2.46, 2.46]}, "by_charge": {"+2": {"nearest_atoms_Å": {"As": [2.36, 2.37, 2.37, 2.37]}, "guest_off_its_site_Å": 0.01, "largest_move_of_a_host_atom_Å": 0.11, "the_cell's_moment_μB": 0, "highest_filled_orbital": {"eV": -0.76, "percent_on_the_guest": 0}, "lowest_empty_orbital": {"eV": 1.46, "percent_on_the_guest": 12}}, "+1": {"nearest_atoms_Å": {"As": [2.42, 2.44, 2.45, 2.45]}, "guest_off_its_site_Å": 0.0, "largest_move_of_a_host_atom_Å": 0.05, "the_cell's_moment_μB": 1, "moment_on_the_guest_μB": 0.11, "highest_filled_orbital": {"eV": 0.85, "percent_on_the_guest": 12}, "lowest_empty_orbital": {"eV": 1.52, "percent_on_the_guest": 12}}, "0": {"nearest_atoms_Å": {"As": [2.47, 2.5, 2.52, 2.52]}, "guest_off_its_site_Å": 0.0, "largest_move_of_a_host_atom_Å": 0.07, "the_cell's_moment_μB": 0, "highest_filled_orbital": {"eV": 0.96, "percent_on_the_guest": 12}, "lowest_empty_orbital": {"eV": 2.07, "percent_on_the_guest": 12}}, "-1": {"nearest_atoms_Å": {"As": [2.36, 2.37, 2.5], "Al": [2.95]}, "guest_off_its_site_Å": 1.17, "largest_move_of_a_host_atom_Å": 0.28, "the_cell's_moment_μB": 1, "moment_on_the_guest_μB": 0.23, "highest_filled_orbital": {"eV": 1.18, "percent_on_the_guest": 19}, "lowest_empty_orbital": {"eV": 2.0, "percent_on_the_guest": 15}}}}}, "structure": {"host": {"relaxed_in": "r²SCAN", "relaxed_by": "our DFT code", "cell": {"a": 5.671}, "sites": [["Ga", "3c", 0, 0.5, 0.5], ["Al", "1a", 0, 0, 0], ["As", "4e", 0.2498, 0.2498, 0.2498]], "starting_structure": "an ordered model of a disordered alloy, made by putting other elements into a structure from the Materials Project or the Crystallography Open Database and relaxing it with the learned potential PET-OMat"}, "defect_in_r²SCAN": {"supercell_vectors_Å": [[-5.671, -5.671, 5.671], [-5.671, 5.671, 5.671], [-5.671, 0.0, -11.342]], "the_16_nearest_atoms_from_the_guest_by_charge_Å": {"+2": [["As", -1.39, -1.36, 1.37], ["As", -1.38, 1.37, -1.37], ["As", 1.39, -1.36, -1.37], ["As", 1.39, 1.37, 1.37], ["Al", 0.07, -2.81, 2.82], ["Al", -0.06, -2.81, -2.82], ["Al", -0.04, 2.83, 2.83], ["Al", 0.05, 2.83, -2.84], ["Ga", -2.84, -2.83, -0.08], ["Ga", 2.84, -2.83, 0.07], ["Ga", -2.84, 2.83, 0.05], ["Ga", 2.85, 2.83, -0.06], ["Ga", 2.85, -0.07, 2.84], ["Ga", -2.84, 0.07, 2.85], ["Ga", -2.85, -0.07, -2.85], ["Ga", 2.84, 0.07, -2.86]], "+1": [["As", -1.4, -1.41, 1.4], ["As", 1.41, -1.42, -1.41], ["As", -1.43, 1.41, -1.41], ["As", 1.42, 1.42, 1.42], ["Al", 0.05, -2.82, 2.83], ["Al", -0.04, -2.82, -2.83], ["Ga", -2.83, 0.04, 2.83], ["Al", 0.02, 2.83, -2.84], ["Al", -0.03, 2.84, 2.84], ["Ga", -2.84, -2.84, -0.05], ["Ga", 2.84, 2.84, -0.03], ["Ga", 2.85, -2.84, 0.04], ["Ga", 2.84, 0.04, -2.84], ["Ga", 2.85, -0.03, 2.84], ["Ga", -2.85, 2.84, 0.03], ["Ga", -2.85, -0.03, -2.85]], "0": [["As", -1.44, -1.45, 1.43], ["As", 1.45, -1.47, -1.45], ["As", -1.48, 1.47, -1.46], ["As", 1.46, 1.48, 1.48], ["Al", 0.02, -2.83, 2.84], ["Ga", 2.84, 0.02, -2.83], ["Ga", -2.84, 0.02, 2.83], ["Al", -0.02, -2.83, -2.85], ["Al", -0.01, 2.85, -2.84], ["Ga", 2.85, -2.84, 0.01], ["Ga", -2.85, -2.85, -0.02], ["Ga", 2.85, 2.85, 0.0], ["Ga", 2.85, 0.01, 2.85], ["Al", -0.01, 2.86, 2.85], ["Ga", -2.86, 0.01, -2.86], ["Ga", -2.87, 2.86, 0.01]], "-1": [["As", 2.12, -0.76, -0.73], ["As", -0.86, -0.73, 2.09], ["As", -0.91, 2.25, -0.71], ["Al", 0.51, -2.02, -2.06], ["Ga", -2.32, -2.14, 0.72], ["Ga", -2.29, 0.82, -2.15], ["As", 1.88, 2.09, 1.99], ["As", -0.88, -3.53, -0.71], ["As", -0.87, -0.64, -3.55], ["As", -3.67, -0.65, -0.72], ["Ga", 3.43, 0.81, -2.13], ["Al", 0.63, -2.07, 3.53], ["Ga", 3.5, -2.13, 0.76], ["Al", 0.55, 3.61, -2.12], ["Ga", -2.25, 0.82, 3.49], ["Ga", -2.31, 3.64, 0.74]]}}}, "notes": {"on all the methods": ["Charges from +2 to −2 were calculated, in a supercell of 48 atoms whose images lie 9.8 Å apart. There, at one mean-value k-point, away from Γ, VASP relaxed 59 defect structures with PBEsol, and then, with r²SCAN, the best at each charge that the defect held. A relaxation stops, often at its first step in the second functional, once it is predicted to gain under 4 meV more in the first or 8 meV in the second (16 after its first step), and that gain is counted. One that runs out of steps may have up to 50 meV left. The size correction (after Kumagai and Oba) uses a static permittivity of 12.6. Of the structures in PBEsol, 36 began from random distortions, at charges of +2, +1, 0, −1 and −2. Where PBEsol left other forms near the best there, the lowest few were relaxed in r²SCAN too. Last, five in PBEsol began from the best structure of a nearby charge. That stage found no clearly lower state that is counted.", "Only the nearest neighbours are listed, so longer bonds may be left out.", "Every value leaves out spin–orbit coupling, which in r²SCAN narrows the host's gap by 0.10 eV (8%).", "The host was relaxed with its symmetry kept. On a coarser k-mesh that both codes took, VASP's gap with the supercell's PAW files differs from our DFT code's in HSE06 by −0.017 eV (−1.0%), and in DD-RSH-CAM by −0.084 eV (−4.5%). The conduction-band bottom is set by our DFT code's gap, so depths below it from VASP's cells would change by as much against VASP's own.", "DD-RSH-CAM's share of exact exchange comes from the electronic permittivity in r²SCAN, and wasn't made self-consistent. Fitted to the screening in the random-phase approximation on r²SCAN's bands, its inverse range is 1.20 Å⁻¹.", "The search can still miss a lower structure. In 91 settled defects of a random sample, twelve further random starting structures at each charge that they held lowered the least energy at some Fermi level by over 0.1 eV in 11, in r²SCAN's first supercell. The median of those falls was 0.4 eV (17% of the gap), and the largest 1.9 eV. Counting unstable charges too, 27 of 424 states fell by over 0.1 eV. This record's values include no such further random structures.", "To scale any error here, 0.1 eV is 6% of this crystal's gap in HSE06. The tests and other runs of ours that the methods' notes cite mostly used earlier builds of the programs."], "on r²SCAN": ["Aligned by the mean electrostatic potential, HSE06's valence-band top lies 0.18 eV below r²SCAN's, and its conduction-band bottom 0.21 eV above r²SCAN's, whose gap is 1.28 eV with the supercell's settings. Unless it is said below, a deep level stays put while those edges move, so its depth changes by that edge's shift.", "With r²SCAN, VASP also relaxed the states that are stable or nearly so in a larger supercell, of 96 atoms whose images lie 13.9 Å apart, and corrected them likewise. That changed their energies by +0.02 eV at +2, −0.04 eV at +1, −0.08 eV at 0, −0.09 eV at −1 and +0.02 eV at −2. In that cell they and the perfect crystal were last relaxed with four k-points in place of one, which by itself changed their energies by up to 0.12 eV. The results include those changes, while the structures and the relaxation that follows a capture are the first cell's. Any other charge takes the change of the nearest one that was repeated. Counting from the valence-band top, the first cell alone gave (+2/+1) at 0.69 eV; (+1/0) at 1.02 eV; (0/−1) at 1.59 eV.", "At a charge of +2, it has 4 As at 2.38 Å, where Ga had 4 As at 2.46 Å. At a charge of +1, with one unpaired electron and 76% of the atoms' spin on one P and four As, it has 4 As at 2.43 to 2.46 Å, where Ga had 4 As at 2.46 Å. At a charge of 0, it has 4 As at 2.50 to 2.55 Å, where Ga had 4 As at 2.46 Å. At a charge of −1, with one unpaired electron and 54% of the atoms' spin on one P and one As, it has 3 As at 2.37 to 2.53 Å, where Ga had 4 As at 2.46 Å (of which 1 As is now 3.45 Å away), and lies 1.2 Å off the site.", "These energies put the crystal 3 meV per atom above its competing phases of other formulas, which is within the functional's error, so it is taken as level with them, which narrows the chemical potentials' range or fixes them.", "At a charge of 0 the defect can capture a hole from the valence-band top, which frees 0.99 eV. The atoms then move, by 2.0 amu^½ Å in mass-weighted distance, and give 0.13 eV to phonons, so the emission peaks at 0.86 eV. Of that relaxation, 0.02 eV is the correction for the cell's size, mostly for the ions' polarisation beyond it. The motion and its forces are only those within the cell. By the forces that set off that motion, the phonons' mean energy is 27 meV, and so the Huang–Rhys factor is 4.8. That makes the band 0.14 eV wide at half its height in the cold, and 0.20 eV at 300 K. The two states' parabolas cross 1.5 eV up, which is the classical barrier to capture without light. Any error in HSE06's gap passes into these energies. Stiff modes rule the phonons' mean energy, so the Huang–Rhys factor is a lower bound. In our tests of an earlier version of this method in GaN, emission peaks were 0.15 to 0.9 eV too low, or 4 to 26% of its gap.", "At a charge of −2, where it isn't stable, the last carriers may be the band's own, which only so small a cell holds near the defect. The level (0/−1) lies inside r²SCAN's own conduction band, and would leave the gap if it moved with that edge to HSE06's. The level (0/−1) lies so near the conduction-band bottom that the charge −1 may not be stable.", "The chemical potentials rest on energies at 0 K in r²SCAN, by our DFT code, of the elements, the host and any competing phases, each relaxed within its symmetry and searched for lower magnetic states in small cells. Those phases were picked from lists of known and predicted crystals by earlier calculations and learned potentials' estimates, so one may have been missed. Unmeasured cells that seem to be only the host with a little of the guest weren't counted."], "on HSE06": ["Our DFT code then relaxed the perfect cell and five of the defect's structures in HSE06, on the same lattice. The perfect cell's atoms hardly moved. The valence-band top and the gap of 1.67 eV are HSE06's by our DFT code for the crystal's own cell, whose atoms were relaxed likewise, but on a k-mesh and with its symmetry kept. That hardly changed the gap.", "At each structure's end our DFT code searched for a lower electronic state, with the net spin free. The atoms were held in that search, so it can miss a state that is lower only once they have moved. For the states that count it found none more than 0.03 eV lower.", "With r²SCAN, VASP also relaxed the states that are stable or nearly so in a larger supercell, of 96 atoms whose images lie 13.9 Å apart, and corrected them likewise. That changed their energies by +0.02 eV at +2, −0.04 eV at +1, −0.08 eV at 0, −0.09 eV at −1 and +0.02 eV at −2. In that cell they and the perfect crystal were last relaxed with four k-points in place of one, which by itself changed their energies by up to 0.12 eV. HSE06 wasn't run in that cell, and its energies at those charges are given the same changes. Any other charge takes the change of the nearest one that was repeated.", "As the Fermi level rises through the gap, the defect's charge goes from +2 to +1, then 0, then −1. (+2/+1) lies 0.75 eV above the valence-band top and 0.92 eV below the conduction-band bottom. (+1/0) lies 1.07 eV above the valence-band top and 0.60 eV below the conduction-band bottom. (0/−1) lies 1.57 eV above the valence-band top and 0.11 eV below the conduction-band bottom.", "Counting from the valence-band top, the study from r²SCAN's energies, in the same gap, has (+2/+1) at 0.62 eV; (+1/0) at 0.99 eV; (0/−1) at 1.57 eV.", "At a charge of +2, it has 4 As at 2.37 Å, where Ga had 4 As at 2.46 Å. At a charge of +1, with one unpaired electron and 63% of the atoms' spin on four As and one P, it has 4 As at 2.43 to 2.46 Å, where Ga had 4 As at 2.46 Å. At a charge of 0, it has 4 As at 2.48 to 2.54 Å, where Ga had 4 As at 2.46 Å. At a charge of −1, with one unpaired electron and 53% of the atoms' spin on one P and two As, it has 3 As at 2.37 to 2.52 Å, where Ga had 4 As at 2.46 Å (of which 1 As is now 3.38 Å away), and lies 1.2 Å off the site.", "The defect's own relaxation in HSE06 gained 0.00 eV at +2, 0.00 eV at +1, 0.00 eV at 0, 0.02 eV at −1 and 0.02 eV at −2.", "At a charge of +2 the defect can capture an electron from the conduction-band bottom, which frees 0.92 eV. The atoms then move, by 1.7 amu^½ Å in mass-weighted distance, and give 0.17 eV to phonons, so the emission peaks at 0.75 eV. Of that relaxation, 0.02 eV is the correction for the cell's size, mostly for the ions' polarisation beyond it. The motion and its forces are only those within the cell. By the forces that set off that motion, the phonons' mean energy is 28 meV, and so the Huang–Rhys factor is 6.3. That makes the band 0.16 eV wide at half its height in the cold, and 0.23 eV at 300 K. The two states' parabolas cross 0.81 eV up, which is the classical barrier to capture without light. Any error in HSE06's gap passes into these energies. Stiff modes rule the phonons' mean energy, so the Huang–Rhys factor is a lower bound. This hybrid's light, as it's calculated here, wasn't checked against measurement.", "The level (0/−1) lies so near the conduction-band bottom that the charge −1 may not be stable."], "on DD-RSH-CAM": ["Our DFT code then relaxed the perfect cell and five of the defect's structures in DD-RSH-CAM, on the same lattice. The perfect cell's atoms moved by up to 0.01 Å, which gained 0.01 eV, and the defect's structures were given the same moves beforehand. The valence-band top and the gap of 1.89 eV are DD-RSH-CAM's by our DFT code for the crystal's own cell, whose atoms were relaxed likewise, but on a k-mesh and with its symmetry kept. That widened the gap by 0.01 eV. DD-RSH-CAM's share of exact exchange falls from 100% at short range to 9% at long range, which is the inverse of the crystal's electronic permittivity, and is half way between at 0.4 Å.", "At each structure's end our DFT code searched for a lower electronic state, with the net spin free. The atoms were held in that search, so it can miss a state that is lower only once they have moved. For the states that count it found none more than 0.03 eV lower.", "With r²SCAN, VASP also relaxed the states that are stable or nearly so in a larger supercell, of 96 atoms whose images lie 13.9 Å apart, and corrected them likewise. That changed their energies by +0.02 eV at +2, −0.04 eV at +1, −0.08 eV at 0, −0.09 eV at −1 and +0.02 eV at −2. In that cell they and the perfect crystal were last relaxed with four k-points in place of one, which by itself changed their energies by up to 0.12 eV. DD-RSH-CAM wasn't run in that cell, and its energies at those charges are given the same changes. Any other charge takes the change of the nearest one that was repeated.", "As the Fermi level rises through the gap, the defect's charge goes from +2 to +1, then 0, then −1. (+2/+1) lies 0.77 eV above the valence-band top and 1.12 eV below the conduction-band bottom. (+1/0) lies 1.10 eV above the valence-band top and 0.79 eV below the conduction-band bottom. (0/−1) lies 1.64 eV above the valence-band top and 0.26 eV below the conduction-band bottom.", "Counting from the valence-band top, the study from r²SCAN's energies, in HSE06's gap of 1.7 eV, has (+2/+1) at 0.62 eV; (+1/0) at 0.99 eV; (0/−1) at 1.57 eV. That puts (+2/+1) 1.05 eV, (+1/0) 0.68 eV and (0/−1) 0.10 eV below HSE06's conduction-band bottom.", "At a charge of +2, it has 4 As at 2.37 Å, where Ga had 4 As at 2.46 Å. At a charge of +1, with one unpaired electron and 62% of the atoms' spin on four As and one P, it has 4 As at 2.42 to 2.45 Å, where Ga had 4 As at 2.46 Å. At a charge of 0, it has 4 As at 2.47 to 2.52 Å, where Ga had 4 As at 2.46 Å. At a charge of −1, with one unpaired electron and 52% of the atoms' spin on one P and two As, it has 3 As at 2.36 to 2.50 Å, where Ga had 4 As at 2.46 Å (of which 1 As is now 3.35 Å away), and lies 1.2 Å off the site.", "The defect's own relaxation in DD-RSH-CAM gained 0.01 eV at +2, 0.00 eV at +1, 0.02 eV at 0, 0.03 eV at −1 and 0.03 eV at −2.", "At a charge of 0 the defect can capture a hole from the valence-band top, which frees 1.10 eV. The atoms then move, by 1.6 amu^½ Å in mass-weighted distance, and give 0.15 eV to phonons, so the emission peaks at 0.95 eV. Of that relaxation, 0.03 eV is the correction for the cell's size, mostly for the ions' polarisation beyond it. The motion and its forces are only those within the cell. By the forces that set off that motion, the phonons' mean energy is 29 meV, and so the Huang–Rhys factor is 5.3. That makes the band 0.15 eV wide at half its height in the cold, and 0.22 eV at 300 K. The two states' parabolas cross 1.5 eV up, which is the classical barrier to capture without light. Any error in DD-RSH-CAM's gap passes into these energies. Stiff modes rule the phonons' mean energy, so the Huang–Rhys factor is a lower bound. This hybrid's light, as it's calculated here, wasn't checked against measurement."]}, "run_times": ["HSE06 single point, with a search for lower states, in our DFT code, 2 runs (48 atoms): 113 to 159 s each on 8 vCPUs (AMD EPYC).", "HSE06 relaxation, with a search for lower states, in our DFT code, 6 runs (48 atoms): 70 to 336 s each on 8 vCPUs (AMD EPYC).", "HSE06 band edges of the host in our DFT code (8 atoms): 5 s on 16 vCPUs (AMD EPYC).", "HSE06 relaxation of the host's own cell in our DFT code (8 atoms): 14 s on 8 vCPUs (AMD EPYC).", "HSE06 band edges of the host in our DFT code (8 atoms): 12 s on 8 vCPUs (AMD EPYC).", "DD-RSH-CAM single point, with a search for lower states, in our DFT code, 2 runs (48 atoms): 141 to 233 s each on 8 vCPUs (AMD EPYC, Intel Xeon).", "DD-RSH-CAM relaxation, with a search for lower states, in our DFT code, 6 runs (48 atoms): 105 to 544 s each on 8 vCPUs (AMD EPYC).", "DD-RSH-CAM band edges of the host in our DFT code (8 atoms): 8 s on 16 vCPUs (AMD EPYC).", "DD-RSH-CAM relaxation of the host's own cell in our DFT code (8 atoms): 29 s on 8 vCPUs (Intel Xeon).", "DD-RSH-CAM band edges of the host in our DFT code (8 atoms): 76 s on 8 vCPUs (Intel Xeon).", "HSE06 single point of a reference in our DFT code, 2 runs (4 atoms): 9 to 23 s each on 8 vCPUs (AMD EPYC).", "r²SCAN single point, with a search for lower states, in our DFT code, 5 runs (48 atoms): 27 to 163 s each on 8 vCPUs (AMD EPYC, Intel Xeon).", "r²SCAN single point of a reference in our DFT code, 2 runs (4 atoms): 3 to 4 s each on 8 vCPUs (AMD EPYC).", "G₀W₀ of the host in our DFT code (8 atoms): 9 s on 16 vCPUs (AMD EPYC).", "G₀W₀ of a doped supercell in our DFT code, 2 runs (48 atoms): 49 to 108 s each on 16 vCPUs (AMD EPYC, Intel Xeon)."]}